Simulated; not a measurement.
{"formula": "Ba3NiRuSbO9", "space_group": "P-3m1", "property": "altermagnetism and spin splitting", "method": {"name": "r²SCAN+U (U = 2.4 eV on Ni)", "program": "dft", "known_error": "Its classing of a given order agreed with a second analysis for all 137 antiferromagnets in our tests, so it is as sure as the calculated order and structure."}, "notes": ["The values leave out spin–orbit coupling.", "The remaining notes are on the crystal's structure and ground state.", "The magnetic orders were compared without spin–orbit coupling, which is strong on Ru, and can change which is lowest.", "r²SCAN+U can choose the wrong magnetic order, or give one to a crystal that really has none."], "caution": "The crystal's structure or ground state is in some doubt; see the notes after the results.", "structure": {"cell": {"a": 5.808, "c": 14.293}, "sites": [["Ba", "2c", 0, 0, 0.2498], ["Ba", "2d", "1/3", "2/3", 0.0865], ["Ba", "2d", "1/3", "2/3", 0.4081], ["Ni", "1a", 0, 0, 0], ["Ni", "1b", 0, 0, 0.5], ["Ru", "2d", "1/3", "2/3", 0.6485], ["Sb", "2d", "1/3", "2/3", 0.8445], ["O", "6i", 0.1711, 0.8289, 0.5812], ["O", "6i", 0.1686, 0.8314, 0.9146], ["O", "6i", 0.4827, 0.5173, 0.7464]], "relaxed_in": "r²SCAN+U (U = 2.4 eV on Ni)", "starting_structure": "a calculated one from the Materials Project"}, "values": {"is_altermagnet": false, "largest_spin_moment_within_a_sphere_μB": 1.73}, "ground_state": {"method": "r²SCAN+U", "program": "dft", "energy_above_hull_meV_per_atom": 0, "magnetic_order": "antiferromagnetic"}, "notes_on_the_results": {"notes": ["In the calculated order, spins are opposed in 1/3 of the Ni2–Ru pairs at 3.97 Å and in 2/3 of the Ru–Ru pairs at 5.41 Å. An element's sites are numbered as they come in the structure. The real crystal's pattern can be another.", "It isn't an altermagnet, since a translation takes one spin's atoms to the other's, which makes the two spins' bands the same at every k-point. None of the orders that were searched is one.", "The remaining notes are on the crystal's structure and ground state.", "In its magnetic order, a distortion shifts atoms by up to 0.09 Å, which is averaged out in the structure that is given.", "The crystal has moments on Ru, which has no U, and in our tests on such compounds the gap in r²SCAN+U was typically a third of HSE06's."]}}